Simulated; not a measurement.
{"formula": "Y4GePS2", "space_group": "P2/m", "property": "relaxed structure and formation energy", "method": {"name": "r²SCAN", "program": "dft", "known_error": "On compounds other than oxides and halides in our tests, it missed measured formation enthalpies by 0.06 eV per atom and volumes by 1.6% on average. Its competing phases and elements may have used any of our builds. Put on one zero, their energies agreed within 0.13 meV per atom in nine of ten, but about one magnetic run in fifty ended in another state."}, "notes": ["A learned potential took the relaxation's first steps, and DFT finished it. No distortion of lower symmetry was looked for, except any that an order of spins or orbitals brings, so the crystal may be unstable against one.", "The hull is built from a list of measured and predicted phases of these elements, in the same method. Most of those were relaxed by a learned potential and then loosely by DFT, which in a few left the potential's cell as it was.", "In our tests the cohesive energies of 22 transition metals missed by 0.4 eV per atom on average, and a compound carries its elements' errors in proportion.", "The states at the Fermi level are averaged over about 0.1 eV.", "A label such as Y1 counts that element's sites, in the structure's order.", "Our list of phases has no other structure of this formula, so none was compared."], "structure": {"cell": {"a": 6.941, "b": 4.019, "c": 6.955, "beta": 109.54}, "sites": [["Y", "2m", 0.2421, 0, 0.7466], ["Y", "2n", 0.2447, 0.5, 0.2494], ["Ge", "1a", 0, 0, 0], ["P", "1f", 0, 0.5, 0.5], ["S", "1e", 0.5, 0.5, 0], ["S", "1g", 0.5, 0, 0.5]], "relaxed_in": "r²SCAN", "before_relaxation": {"source": "a calculated one from the Alexandria database", "space_group": "P2/m", "cell": {"a": 6.948, "b": 4.02, "c": 6.962, "beta": 109.47}, "sites": [["Y", "2m", 0.2429, 0, 0.746], ["Y", "2n", 0.2462, 0.5, 0.2507], ["Ge", "1a", 0, 0, 0], ["P", "1f", 0, 0.5, 0.5], ["S", "1e", 0.5, 0.5, 0], ["S", "1g", 0.5, 0, 0.5]]}}, "values": {"formation_energy_eV_per_atom": -1.93, "energy_above_hull_meV_per_atom": 12, "cohesive_energy_eV_per_atom": 5.64, "band_gap_eV": 0.0, "states_at_fermi_level_per_eV_per_atom": 0.21, "unenhanced_sommerfeld_coefficient_mJ_per_K2_per_mol_of_atoms": 0.49, "density_g_per_cm3": 4.75, "volume_Å3_per_atom": 22.85, "magnetic_order": "none", "dimensions_of_bonding": 3, "is_polar": false, "nearest_neighbours_Å": {"Y–Ge": 2.81, "Y–P": 2.81, "Y–S": 2.85}, "neighbours": {"Y1": "2 P at 2.81 Å, 1 Ge at 2.81 Å and 3 S (1 at 2.86 and 2 at 2.87 Å)", "Y2": "1 P at 2.81 Å, 2 Ge at 2.82 Å and 3 S (2 at 2.85 and 1 at 2.86 Å) [YPS₃, with angles of 89, 90 and 179°]", "Ge": "6 Y (2 at 2.81 and 4 at 2.82 Å) [octahedron]", "P": "6 Y at 2.81 Å", "S1": "6 Y (2 at 2.86 and 4 at 2.87 Å)", "S2": "6 Y (4 at 2.85 and 2 at 2.86 Å)"}, "shortest_distances_of_other_pairs_Å": {"Y–Y": 3.92}, "lowest_mixture_of_other_formulas": [{"formula": "Y3GeS2", "space_group": "Immm", "share_of_atoms": 0.375, "formation_energy_eV_per_atom": -1.944, "structure_is_by_analogy": true}, {"formula": "Y3P2S", "space_group": "Immm", "share_of_atoms": 0.375, "formation_energy_eV_per_atom": -2.08, "structure_is_from": "OQMD"}, {"formula": "Y2GeS", "space_group": "I4_1/amd", "share_of_atoms": 0.25, "formation_energy_eV_per_atom": -1.729, "structure_is_from": "Alexandria"}], "energy_above_that_mixture_meV_per_atom": 12}, "notes_on_the_results": {"notes": ["Through its 2 P and 3 S, Y1 shares edges with 8 Y, and corners with 9 Y (Y–P/S–Y 89 to 180°). Through its 1 P and 3 S, Y2 shares edges with 5 Y, and corners with 10 Y (Y–P/S–Y 89 to 180°). That count leaves out Ge.", "The formation energy is relative to hcp Y (ferromagnetic in r²SCAN, unlike the real metal; the moments lower that metal by about 40 meV per Y atom), diamond Ge, black P (measured enthalpies usually start from red P or else from white P, which lies higher) and orthorhombic S₈.", "No lower state came from starting with parallel spins."]}, "run_times": {"relaxation_and_ground_state": ["The learned potential PET-MAD, first guess at the structure, which DFT may not use (8 atoms): 9 s on 4 vCPUs (AMD EPYC).", "r²SCAN single point, 4 runs (8 atoms): from 11 s (54 k-points, spin-polarised) to 23 s (168 k-points, spin-polarised, light settings) on 4 vCPUs (AMD EPYC), summing to 57 s.", "r²SCAN single point (8 atoms, 432 k-points): 6 s on 16 vCPUs (AMD EPYC).", "r²SCAN relaxation (8 atoms, 224 k-points, 4 steps): 13 s on 16 vCPUs (AMD EPYC).", "r²SCAN single point with band energies (8 atoms, 250 k-points, bands at 298 k-points): 11 s on 16 vCPUs (AMD EPYC).", "Together these used 12 vCPU-minutes."]}}